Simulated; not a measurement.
{"formula": "TbCd2", "space_group": "P6/mmm", "property": "magnetic moments under pressure", "method": {"name": "r²SCAN, from cells of slightly less and more volume with the shape and atoms relaxed, at 0 K", "program": "our DFT code", "known_error": "In our tests of r²SCAN on three strongly magnetic metals, the net moment's fall with pressure was within 12% of the measured one in two of them, but three times too small in YFe₂, and in 29 crystals whose d ln m/d ln V was 1 or more, another meta-GGA found no magnetic order in half, and typically differed by a factor of two in the rest; none of those tests used our PAW files with 4f in the core."}, "notes": ["The remaining notes are on the crystal's structure and ground state.", "Tb is calculated as trivalent, with its 4f electrons held in the core, so their moment and levels are left out. Its PAW file is pslibrary's, regenerated with an added f projector that was set by agreement with VASP."], "caution": "The crystal's structure or ground state is in some doubt; see the notes after the results.", "structure": {"cell": {"a": 4.907, "c": 3.49}, "sites": [["Tb", "1a", 0, 0, 0], ["Cd", "2d", "1/3", "2/3", 0.5]], "relaxed_in": "r²SCAN", "starting_structure": "a measured one from the Crystallography Open Database"}, "values": {"log_moment_slope_with_log_volume": -1.24, "hydrostatic_bulk_modulus_GPa": 58.9}, "ground_state": {"method": "r²SCAN", "program": "our DFT code", "energy_above_hull_meV_per_atom": 0, "magnetic_order_without_4f_moments": "ferromagnetic", "kind_of_order_is_decided_in_this_method": false}, "notes_on_the_results": {"notes": ["With 2% less and more volume (steps of 0.02 in ln V), and the shape and atoms relaxed, in the same magnetic order, the pressure changes by +1.22 and −1.13 GPa, which is a bulk modulus of 58.9 GPa. Each 1% of volume changes a by 0.21% and c by 0.58%.", "The integral of the spin density's size, which is 0.07 μB per atom, changes by +2.38% when squeezed and by −2.59% when stretched, so d ln m/d ln V is −1.24. The net moment changes by +0.007 and −0.008 μB per formula unit.", "The remaining notes are on the crystal's structure and ground state.", "The magnetic order is undecided, since the lowest states are too close to rank with confidence. DFT often gives a metal weak moments, outside its 4f shells, that the real one lacks, so this one's may not be real."]}, "run_times": {"this_property": ["Our DFT code, r²SCAN relaxation in a fixed cell, 5 runs (3 atoms, 3,724 k-points, spin-polarised, 1 step): 12 to 19 s each on 16 vCPUs (AMD EPYC), summing to 74 s."]}}